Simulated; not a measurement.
{"formula": "Ca2Cu3Ga4Si", "space_group": "P-4m2", "property": "Bader charges", "method": {"name": "r²SCAN, with Bader's analysis of the density", "program": "our DFT code", "known_error": "In our tests on over 100 crystals, our DFT code's and VASP's mean charges of an element differed by 0.01 e in the median, and by about 0.3 e at most, in perchlorates, where our DFT code's match a calculation with all the electrons."}, "notes": ["Sites are numbered by element in the order of the structure's list, and are given only where an element's atoms differ by 0.05 e or more.", "A Bader charge is not an oxidation state: in a salt it's usually smaller, and in an alloy it also counts how the atoms share the space.", "Our own script averages the atoms' charges, and gives any maximum of the density on a bond between two like atoms of a non-metal or metalloid to those atoms.", "Electrons between the atoms, as in an electride, count as an atom's unless the density has a maximum there."], "structure": {"cell": {"a": 4.038, "c": 10.699}, "sites": [["Ca", "2g", 0, 0.5, 0.2545], ["Cu", "1a", 0, 0, 0], ["Cu", "2g", 0, 0.5, 0.6347], ["Ga", "1c", 0.5, 0.5, 0.5], ["Ga", "1d", 0, 0, 0.5], ["Ga", "2g", 0, 0.5, 0.86], ["Si", "1b", 0.5, 0.5, 0]], "relaxed_in": "r²SCAN", "starting_structure": "a calculated one from the Alexandria database"}, "values": {"mean_charges_e": {"Ca": 1.39, "Cu": -0.51, "Ga": -0.2, "Si": -0.44}, "charges_of_unlike_sites_e": {"Cu1": -0.25, "Cu2": -0.64, "Ga1": -0.1, "Ga2": -0.09, "Ga3": -0.31}, "mean_basin_volumes_Å3": {"Ca": 13.7, "Cu": 17.4, "Ga": 18.7, "Si": 20.4}}, "ground_state": {"method": "r²SCAN", "program": "our DFT code", "energy_above_hull_meV_per_atom": 59, "magnetic_order": "none"}, "run_times": {"this_property": ["Our DFT code, r²SCAN single point with Bader charges (10 atoms, 486 k-points): 41 s on 4 vCPUs (AMD EPYC)."]}}